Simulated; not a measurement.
{"formula": "KPbB5O9", "space_group": "P2_1/c", "property": "elastic stiffness", "method": {"name": "r²SCAN, from the stresses under strains of about 1% with the atoms relaxed, at 0 K", "program": "dft", "known_error": "In our tests of r²SCAN on semiconductors and insulators without moments, the bulk modulus was typically 6% from the measured one (167 crystals), and the shear modulus 4%, mostly too high (57)."}, "notes": ["The constants are the independent ones, in Voigt's notation, with x along a and y in the plane of a and b.", "The first three moduli are a polycrystal's, as Hill's means of Reuss's and Voigt's bounds, and they give the sound speeds and the Debye temperature. The hydrostatic bulk modulus is a single crystal's, in the limit of zero pressure. The minimum conductivity is Cahill's estimate of what vibrations alone would carry in the same solid fully disordered, at high temperature, and isn't the crystal's.", "An elastically stable crystal can still have unstable vibrations.", "The values leave out spin–orbit coupling.", "The remaining notes are on the crystal's structure and ground state.", "The gap in r²SCAN is typically 20 to 30% too narrow, by our tests.", "With spin–orbit coupling a gap in r²SCAN is usually too narrow, so it needn't be nearer the real one than the gap without."], "caution": "The crystal's structure or ground state is in some doubt; see the notes after the results.", "values": {"bulk_modulus_GPa": 29.6, "shear_modulus_GPa": 23.6, "young_modulus_GPa": 56.0, "poisson_ratio": 0.18, "elastically_stable": true, "elastic_constants_GPa": {"C11": 140, "C12": 8.1, "C13": 12.8, "C22": 42.0, "C23": 14.7, "C33": 44.1, "C44": 14.6, "C55": 28.9, "C66": 28.0, "C15": -6.1, "C25": 1.3, "C35": -6.7, "C46": 5.2}, "density_g_per_cm3": 3.8, "hydrostatic_bulk_modulus_GPa": 26.2, "bulk_modulus_bounds_GPa": [26.2, 33.1], "shear_modulus_bounds_GPa": [20.3, 27.0], "universal_anisotropy_index": 1.9, "bulk_over_shear_modulus": 1.25, "young_moduli_along_x_y_z_GPa": [135, 36.5, 36.7], "linear_compressibilities_along_x_y_z_per_TPa": [4.84, 17.1, 16.2], "longitudinal_sound_speed_km_per_s": 4.01, "transverse_sound_speed_km_per_s": 2.5, "mean_sound_speed_km_per_s": 2.75, "debye_temperature_K": 356, "minimum_lattice_thermal_conductivity_W_per_m_K": 0.95}, "structure": {"cell": {"a": 6.736, "b": 8.43, "c": 13.728, "beta": 94.61}, "sites": [["K", "4e", 0.0149, 0.1489, 0.0972], ["Pb", "4e", 0.4081, 0.0189, 0.7313], ["B", "4e", 0.0257, 0.7087, 0.6839], ["B", "4e", 0.115, 0.0175, 0.311], ["B", "4e", 0.3189, 0.23, 0.3949], ["B", "4e", 0.3213, 0.6833, 0.5739], ["B", "4e", 0.4606, 0.1731, 0.0589], ["O", "4e", 0.0455, 0.6176, 0.2062], ["O", "4e", 0.1188, 0.6298, 0.7708], ["O", "4e", 0.1309, 0.6692, 0.5969], ["O", "4e", 0.1824, 0.1659, 0.8368], ["O", "4e", 0.2791, 0.0633, 0.3691], ["O", "4e", 0.3151, 0.2466, -0.0006], ["O", "4e", 0.356, 0.6432, 0.4791], ["O", "4e", 0.4295, 0.1334, 0.1513], ["O", "4e", 0.4748, 0.736, 0.6374]], "relaxed_in": "r²SCAN", "starting_structure": "a calculated one from the Materials Cloud three-dimensional crystals database, as copied in the data set Massive Atomic Diversity"}, "ground_state": {"method": "r²SCAN", "program": "dft", "energy_above_hull_meV_per_atom": 0, "magnetic_order": "none"}, "notes_on_the_results": {"notes": ["The remaining notes are on the crystal's structure and ground state.", "The ground state's band edges weren't searched for again with spin–orbit coupling, so its gap with that may be too wide."]}, "run_times": {"this_property": ["r²SCAN relaxation in a fixed cell for the elastic constants, 9 runs (64 atoms, 30 k-points): from 17 s (4 steps) to 1.9 min (8 steps) on 16 vCPUs, summing to 12 min."]}}